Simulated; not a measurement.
{"formula": "NbI5", "space_group": "P-1", "property": "the band gap in LAK, TASK, mTASK or HLE17, semilocal stand-ins for a hybrid", "method": {"name": "a meta-GGA made for gaps, starting from the crystal as relaxed in r²SCAN+rVV10", "program": "VASP 6.6.1", "settings": {"functional": "mTASK"}, "run_in": "mTASK", "in_general": "Each meta-GGA is self-consistent on the ground state's structure and magnetic order, without spin–orbit coupling. In our tests against measured gaps, mean errors for s–p semiconductors and wide-gap insulators were: TASK +0.1 and −0.5 eV, mTASK +0.4 and +0.5, LAK −0.2 and −2.4, HLE17 −0.3 and −1.7, and r²SCAN −0.6 and −2.5. All were low for oxides with empty d shells, and TASK averaged −0.7 in oxides and fluorides. VASP gives the levels, and our own scripts find the band edges. Any check in GPAW calls Libxc through a wrapper of our own for LAK and HLE17, and makes some of its PAW files afresh."}, "values": {"band_gap_in_mTASK_in_eV": 1.24, "excess_of_the_least_direct_gap_over_the_band_gap_in_mTASK_in_eV": 0.08}, "structure": {"cell": {"a": 7.031, "b": 7.623, "c": 10.353, "alpha": 108.98, "beta": 90.95, "gamma": 116.28}, "sites": [["Nb", "2i", 0.1069, 0.2231, 0.2236], ["I", "2i", 0.0759, 0.8129, 0.558], ["I", "2i", 0.1272, 0.6113, 0.85], ["I", "2i", 0.2479, 0.1897, 0.9542], ["I", "2i", 0.3167, 0.0052, 0.2507], ["I", "2i", 0.4606, 0.592, 0.3369]], "relaxed_in": "r²SCAN+rVV10", "starting_structure": "a measured one from the Crystallography Open Database"}, "notes_on_the_results": {"notes": ["Band gap in mTASK, by VASP, on the structure that r²SCAN+rVV10 gave: 1.24 eV, indirect, from Γ to a point near k = (0.31, 0.16, −0.33). The least direct gap is 1.32 eV, at Γ. Here k is in the reciprocal axes of the conventional cell.", "Band gap in r²SCAN+rVV10 itself, by our DFT code in the ground state: 0.87 eV, indirect, from Γ to a point near k = (0.33, 0.14, −0.34)."]}, "run_times": {"this_calculation": ["VASP, mTASK ground state and band-edge search (12 atoms, 48 k-points): 7.9 min on 16 vCPUs (AMD EPYC)."]}}